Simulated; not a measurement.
{"formula": "Ru", "space_group": "P6_3/mmc", "property": "the elastic constants, and the bulk, shear and Young's moduli, in a hybrid", "method": {"name": "small strains in a hybrid, starting from the crystal as relaxed in B3LYP", "program": "dft", "run_in": "B3LYP", "as_run": ["The DFT code strained the relaxed crystal in B3LYP. Its stresses are corrected for a coarse k-mesh by runs of r²SCAN. r²SCAN has next to no gap there, so that correction is rough. With unscreened exchange a metal's shear constants may be further off."], "in_general": "The crystal is strained slightly along each independent direction, in the hybrid that relaxed it and its own magnetic order. Each cell's atoms are relaxed on a coarse k-mesh, and r²SCAN's change of stress on a fine one corrects for that, except in a magnetic or correlated insulator, or where a strain nearly closes r²SCAN's gap. The moduli are Hill's means at 0 K. The DFT code relaxes the crystal and each strained cell's atoms, and gives the stresses. Our own scripts combine them and fit the constants.", "caveats": ["Those differ slightly, which adds to the error of any difference between the runs, and can by itself fail a check."]}, "caution": "Some of these results are doubtful; see the notes after them.", "values": {"bulk_modulus_in_GPa": 320, "shear_modulus_in_GPa": 200, "Young's_modulus_in_GPa": 497}, "structure": {"cell": {"a": 2.728, "c": 4.282}, "sites": [["Ru", "2c", "1/3", "2/3", 0.25]], "relaxed_in": "B3LYP", "starting_structure": "a measured one from the Crystallography Open Database"}, "notes_on_the_results": {"notes": ["The DFT code strained the relaxed crystal in B3LYP. Its stresses are corrected for a coarse k-mesh by runs of r²SCAN. r²SCAN has next to no gap there, so that correction is rough. With unscreened exchange a metal's shear constants may be further off.", "Elastic constants in GPa (atoms relaxed under strains of about 2%, x along a and y in the plane of a and b): C₁₁ = 575, C₁₂ = 181, C₁₃ = 180, C₃₃ = 650, C₄₄ = 193.", "A polycrystal, by Hill's mean: bulk modulus 320 GPa, shear modulus 200 GPa, Young's modulus 497 GPa, Poisson's ratio 0.24.", "With 2,560 k-points on the coarse mesh in place of 1,764, the bulk and shear moduli are 320 and 197 GPa, and single strains' stiffnesses move by up to 5%.", "Held at the hybrid's lattice and not its own, and with its atoms relaxed, r²SCAN gives a bulk modulus of 305 GPa and a shear modulus of 194 GPa."], "on_the_method": {"caveats": ["With 2,560 k-points on the coarse mesh in place of 1,764, the bulk and shear moduli are 320 and 197 GPa, and single strains' stiffnesses move by up to 5%."]}}, "run_times": {"this_calculation": ["r²SCAN relaxation in a fixed cell for the elastic constants, 5 runs (2 atoms, 17,100 k-points): from 5 s (1 step) to 44 s (3 steps) on 16 vCPUs, summing to 89 s.", "B3LYP relaxation in a fixed cell for the elastic constants, 4 runs (2 atoms, 1,764 k-points): from 24 s (1 step) to 5.5 min (3 steps) on 16 vCPUs, summing to 12 min.", "r²SCAN single point for the elastic constants, 8 runs (2 atoms): from 4 s to 17 s (both of those: 2,560 k-points) on 4 vCPUs, summing to 74 s.", "r²SCAN single point for the elastic constants, 2 runs (2 atoms, 17,100 k-points): 6 s each on 4 vCPUs (AMD EPYC).", "r²SCAN single point for the elastic constants, 2 runs (2 atoms, 17,100 k-points): 16 s each on 16 vCPUs (Intel Xeon).", "B3LYP single point for the elastic constants, 4 runs (2 atoms, 2,560 k-points): 48 s to 1.8 min each on 16 vCPUs, summing to 5.8 min.", "Together these used 5.3 vCPU-hours."]}}